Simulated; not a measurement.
{"material": "amorphous SiO₂/largely crystalline HfO₂ with an oxide layer of 75% Ac and 25% Eu", "family": "dipole layers between amorphous silica and largely crystalline hafnia", "design": {"dopant": "Eu", "codopant": "Ac", "share": 75}, "added_cations_1e14_per_cm2": {"Ac": 5.44, "Eu": 1.81}, "method": "Learned potentials made this structure. NEP89 quenched the two films, and PET-MAD relaxed them, and then, with every mass set to 25 u, melted the middle of the stack at 5000 K, held it at 3200 K for 4.5 ps, cooled it to 1400 K in 9 ps and then to 100 K, and relaxed it. r²SCAN in VASP at 420 eV (PAW, Γ point, dipole correction) then relaxed it for up to 12 steps, towards 0.12 eV/Å. Atoms tagged 0 stayed where the potentials put them, and those tagged 2 moved as one body. A threshold shift is the vacuum step of a blank, which is the same stack with a layer of HfO₂, less this stack's. The learned potential is poor for open 4f shells, so it melted Y in place of Eu, and only the DFT relaxation tells the two apart. There Eu is trivalent, with its 4f electrons held in the core, so their levels are left out of the gap. Our DFT code has no PAW file of Eu, Gd or Yb with 4f in the core, so VASP calculated these cells. The undoped ones are our DFT code's.", "check_against_measurements": "This method missed its check: for six elements, differences between mean shifts were 0.32 V off, where 0.25 was allowed and predicting no change gives 0.44. That supports a large change's direction, and not its size. The other quantities are unchecked. No measured shift was compared for Ac. No measured shift was compared for Eu.", "limits": "There is no silicon channel, gate metal or fixed charge, and the layer was put at the interface by hand. The potentials have no explicit long-range electrostatics. PET-MAD's energies favour large dipoles more than r²SCAN's do, so it probably exaggerates differences between layers. The slab's free faces can set its gap. The melt's height is fixed by an assumed volume for each oxide, which the added thickness mostly repeats.", "note": "This is one small glass. Its step scatters from glass to glass by 0.6 to 1.2 V, depending on the layer, so only the mean of many is a prediction. A state's shares are of its weight inside VASP's PAW spheres, and another division would give other shares.", "zero_of_the_shifts": "The blank only adds HfO₂ to HfO₂, which should shift nothing, yet its vacuum step lies 0.26 ± 0.05 V from that of the stack with no layer, for an unknown cause. So the zero of these shifts is unsure by about that much, and those from the blank were mostly more negative than the measured ones.", "threshold_shift_of_all_cells_V": {"mean": -0.591, "standard_error": 0.068, "cells": 127, "mean_from_the_stack_with_no_layer": -0.326}, "r2SCAN": {"vacuum_step_hafnia_less_silica_eV": -1.059, "slab_gap_eV": 4.131, "highest_filled_state_shares": {"Si": 0.0, "O": 0.8, "Hf": 0.02, "Ac": 0.08, "Eu": 0.1}, "lowest_empty_state_shares": {"Si": 0.0, "O": 0.14, "Hf": 0.86, "Ac": 0.0, "Eu": 0.0}, "threshold_shift_V": -0.568, "largest_force_left_eV_per_angstrom": 0.285, "dopants": {"Ac": {"effective_coordination_number": 5.59, "oxygen_bond_angstrom": 2.534, "share_of_its_oxygens_on_Si": 0.64, "share_of_its_oxygens_on_Hf": 0.36}, "Eu": {"effective_coordination_number": 5.74, "oxygen_bond_angstrom": 2.329, "share_of_its_oxygens_on_Si": 0.77, "share_of_its_oxygens_on_Hf": 0.23}}, "Si_O_Si_bridges": 40, "oxygens_on_one_Si": 16, "O_O_bonds": 0}, "structure_from_the_learned_potentials": {"cell_angstrom": [10.5, 10.5, 30.0], "elements": "Si Si O O Si O O Si O Si Si Si O O O O Si Si O O O O Si O O O O O Si O Si O O O O O Si O Si O Si O O O O O O O O O Si O Si Si Si Si O Si O O O O O Si Si O O O O O O Si O O O O O O Hf O O O O O Hf O O Hf O Hf O O Hf O O O Hf Hf O Hf Hf O O Hf O O O O Hf Hf O Hf Hf Hf O O O O Hf O O O O O O O Hf O Hf Hf O O Hf O O O O Hf Hf Hf O Hf O O O O Ac Ac O O O Ac O O Eu Ac O O O Ac O O Ac Eu", "tags": "10011110111001011101001010100101101010011100011111101000111000010011101011221221211222222111112112122221121222212121111222111111212221212121112211111111111111111111", "positions_angstrom": [[8.252, 2.747, 11.862], [10.06, 7.42, 6.57], [2.42, 7.739, 7.708], [3.515, 7.876, 10.032], [9.185, 9.05, 16.551], [0.783, 3.508, 9.829], [6.973, 5.546, 10.73], [6.4, 3.985, 7.116], [6.044, 0.107, 11.294], [2.986, 1.493, 12.103], [9.726, 0.428, 11.414], [7.18, 6.887, 6.264], [9.618, 8.591, 7.622], [4.577, 1.871, 12.36], [2.889, 2.609, 8.632], [1.234, 7.654, 11.343], [1.436, 4.129, 11.194], [6.594, 4.256, 9.814], [6.654, 5.325, 6.174], [0.482, 4.558, 12.429], [2.307, 5.9, 5.913], [6.117, 7.909, 5.533], [7.284, 5.463, 12.342], [0.992, 3.598, 7.107], [4.48, 8.297, 14.585], [8.722, 7.001, 5.704], [10.257, 5.505, 14.686], [6.251, 1.048, 8.68], [8.091, 9.01, 7.987], [7.29, 2.982, 10.559], [3.432, 8.661, 8.559], [2.69, 0.809, 10.69], [7.79, 2.871, 18.726], [0.709, 1.144, 8.554], [4.884, 4.145, 9.988], [4.889, 4.062, 7.686], [0.435, 4.148, 14.099], [2.571, 5.163, 8.387], [4.986, 8.916, 6.158], [3.414, 6.848, 12.637], [1.65, 0.254, 9.583], [9.685, 10.061, 12.756], [0.806, 8.001, 5.666], [0.138, 6.085, 7.331], [6.625, 2.439, 6.535], [9.76, 2.056, 11.858], [8.41, 0.723, 10.489], [2.001, 3.867, 14.481], [2.371, 0.757, 13.353], [2.45, 5.374, 10.874], [3.356, 7.186, 14.277], [2.778, 10.134, 8.551], [2.654, 7.012, 11.16], [1.266, 2.675, 8.441], [3.678, 4.028, 8.753], [6.469, 0.862, 7.056], [7.841, 6.82, 12.967], [5.898, 0.924, 12.715], [0.404, 10.24, 10.506], [7.447, 4.266, 8.316], [7.717, 10.283, 6.999], [4.834, 8.659, 7.764], [3.55, 8.438, 5.472], [6.961, 0.231, 9.957], [1.484, 5.181, 7.161], [7.299, 7.582, 7.749], [2.485, 3.055, 11.864], [7.469, 9.287, 9.443], [7.799, 8.313, 16.969], [5.354, 0.035, 6.131], [5.801, 0.289, 14.166], [2.321, 7.546, 6.094], [2.545, 9.804, 18.793], [10.149, 8.028, 20.547], [3.574, 4.632, 24.477], [6.019, 8.126, 24.525], [6.131, 1.176, 17.01], [6.338, 6.374, 22.713], [7.455, 1.126, 22.993], [10.124, 6.092, 18.623], [3.618, 6.371, 22.517], [10.0, 2.893, 14.561], [2.447, 8.268, 20.901], [8.872, 9.874, 22.516], [7.456, 4.625, 22.999], [8.826, 8.126, 24.474], [3.572, 1.127, 24.468], [2.207, 8.123, 22.995], [6.014, 1.122, 24.518], [1.063, 4.634, 19.185], [2.506, 1.159, 20.704], [1.965, 1.1, 16.799], [8.926, 9.762, 20.468], [4.94, 8.033, 20.222], [8.82, 1.128, 24.469], [6.03, 5.047, 13.259], [1.092, 8.385, 19.243], [10.12, 6.374, 24.102], [10.149, 4.693, 20.707], [2.207, 4.625, 22.999], [4.872, 9.872, 24.096], [6.337, 2.876, 22.711], [1.092, 9.875, 22.715], [6.529, 4.569, 18.75], [6.406, 4.651, 16.758], [6.018, 4.621, 24.528], [7.978, 1.179, 20.815], [8.866, 2.879, 22.517], [4.869, 6.373, 24.104], [2.204, 1.126, 22.997], [3.617, 2.882, 22.518], [8.92, 6.359, 20.304], [7.459, 8.124, 22.998], [3.813, 2.773, 20.413], [1.088, 6.374, 22.708], [0.111, 10.377, 19.568], [0.08, 2.679, 19.183], [7.673, 8.12, 20.836], [8.978, 3.01, 20.391], [8.824, 4.632, 24.474], [3.62, 9.872, 22.512], [1.087, 2.875, 22.707], [9.163, 0.135, 16.281], [2.161, 6.61, 18.972], [2.553, 4.611, 20.825], [2.579, 2.954, 18.83], [1.466, 1.178, 18.735], [5.271, 7.887, 17.167], [10.119, 9.873, 24.104], [3.616, 6.495, 20.389], [0.769, 8.122, 24.524], [0.763, 1.126, 24.526], [4.869, 2.874, 24.103], [5.229, 2.9, 18.953], [0.767, 4.622, 24.525], [7.594, 4.575, 20.749], [3.576, 8.125, 24.467], [3.915, 9.86, 20.35], [10.118, 2.875, 24.101], [6.45, 8.284, 18.701], [5.076, 1.095, 20.667], [6.441, 1.165, 19.039], [6.343, 9.873, 22.705], [8.866, 6.376, 22.516], [4.85, 3.009, 14.939], [7.682, 9.961, 18.933], [10.134, 7.528, 13.019], [4.409, 10.106, 16.208], [7.376, 6.42, 18.903], [5.157, 10.047, 18.703], [1.876, 7.54, 14.824], [7.134, 2.517, 15.464], [8.374, 4.228, 12.517], [1.388, 4.733, 17.192], [4.052, 4.159, 13.32], [3.546, 3.91, 16.684], [7.258, 1.892, 12.876], [4.752, 5.307, 19.317], [0.007, 8.593, 17.508], [0.484, 0.772, 14.816], [9.63, 8.21, 15.223], [3.958, 5.808, 14.976], [6.408, 6.796, 15.357], [0.472, 6.552, 16.435]]}, "structure_after_r2SCAN": {"cell_angstrom": [10.5, 10.5, 30.0], "elements": "Si Si O O Si O O Si O Si Si Si O O O O Si Si O O O O Si O O O O O Si O Si O O O O O Si O Si O Si O O O O O O O O O Si O Si Si Si Si O Si O O O O O Si Si O O O O O O Si O O O O O O Hf O O O O O Hf O O Hf O Hf O O Hf O O O Hf Hf O Hf Hf O O Hf O O O O Hf Hf O Hf Hf Hf O O O O Hf O O O O O O O Hf O Hf Hf O O Hf O O O O Hf Hf Hf O Hf O O O O Ac Ac O O O Ac O O Eu Ac O O O Ac O O Ac Eu", "tags": "10011110111001011101001010100101101010011100011111101000111000010011101011221221211222222111112112122221121222212121111222111111212221212121112211111111111111111111", "positions_angstrom": [[8.177, 3.185, 11.914], [10.06, 7.42, 6.57], [2.42, 7.739, 7.708], [3.524, 7.902, 9.999], [8.868, 9.807, 16.195], [0.765, 3.56, 9.76], [6.802, 5.792, 10.542], [6.4, 3.985, 7.116], [6.337, 0.327, 11.326], [3.056, 1.669, 12.107], [9.681, 0.832, 11.298], [7.18, 6.887, 6.264], [9.618, 8.591, 7.622], [4.642, 2.043, 12.208], [2.889, 2.609, 8.632], [0.993, 7.692, 10.823], [1.362, 4.242, 11.114], [6.533, 4.39, 9.779], [6.654, 5.325, 6.174], [0.295, 4.832, 12.152], [2.307, 5.9, 5.913], [6.117, 7.909, 5.533], [7.14, 5.961, 12.149], [0.992, 3.598, 7.107], [4.195, 8.887, 14.224], [8.722, 7.001, 5.704], [10.163, 6.219, 14.271], [6.251, 1.048, 8.68], [8.091, 9.01, 7.987], [7.235, 3.183, 10.591], [3.432, 8.661, 8.559], [2.788, 0.866, 10.723], [7.382, 3.935, 18.421], [0.709, 1.144, 8.554], [4.828, 4.211, 9.985], [4.889, 4.062, 7.686], [0.172, 4.762, 13.836], [2.571, 5.163, 8.387], [4.986, 8.916, 6.158], [3.027, 7.208, 12.502], [1.714, 0.324, 9.63], [9.479, 10.598, 12.699], [0.806, 8.001, 5.666], [0.138, 6.085, 7.331], [6.625, 2.439, 6.535], [9.644, 2.449, 11.756], [8.582, 0.963, 10.115], [1.681, 4.306, 14.248], [2.487, 1.052, 13.459], [2.461, 5.451, 10.87], [3.052, 7.78, 14.076], [2.778, 10.134, 8.551], [2.442, 7.132, 10.973], [1.266, 2.675, 8.441], [3.678, 4.028, 8.753], [6.469, 0.862, 7.056], [7.742, 7.37, 12.557], [5.992, 1.209, 12.663], [0.474, 10.506, 10.676], [7.447, 4.266, 8.316], [7.717, 10.283, 6.999], [4.834, 8.659, 7.764], [3.55, 8.438, 5.472], [7.101, 0.342, 9.912], [1.484, 5.181, 7.161], [7.299, 7.582, 7.749], [2.37, 3.157, 11.83], [7.555, 9.34, 9.47], [7.511, 9.236, 16.856], [5.354, 0.035, 6.131], [5.858, 0.485, 14.056], [2.321, 7.546, 6.094], [2.162, 10.858, 18.522], [9.71, 9.062, 20.106], [3.162, 5.733, 24.136], [5.607, 9.227, 24.184], [5.866, 2.083, 16.708], [5.927, 7.475, 22.372], [7.044, 2.227, 22.652], [9.653, 7.005, 18.296], [3.206, 7.472, 22.176], [9.625, 3.636, 14.378], [2.023, 9.312, 20.587], [8.46, 10.975, 22.175], [7.044, 5.726, 22.658], [8.414, 9.228, 24.133], [3.161, 2.228, 24.127], [1.795, 9.224, 22.654], [5.602, 2.223, 24.177], [0.634, 5.628, 18.922], [2.11, 2.204, 20.447], [1.671, 2.212, 16.644], [8.531, 10.822, 20.131], [4.489, 9.031, 19.865], [8.408, 2.229, 24.128], [5.906, 5.647, 13.146], [0.728, 9.444, 18.891], [9.708, 7.475, 23.761], [9.706, 5.75, 20.426], [1.795, 5.726, 22.658], [4.46, 10.973, 23.756], [5.926, 3.977, 22.37], [0.68, 10.976, 22.374], [6.103, 5.551, 18.491], [6.098, 5.669, 16.509], [5.606, 5.722, 24.188], [7.578, 2.247, 20.51], [8.454, 3.98, 22.176], [4.458, 7.474, 23.764], [1.792, 2.227, 22.656], [3.205, 3.983, 22.177], [8.494, 7.394, 19.951], [7.047, 9.225, 22.658], [3.535, 3.984, 20.083], [0.676, 7.475, 22.367], [-0.281, 11.382, 19.209], [-0.322, 3.688, 18.964], [7.264, 9.22, 20.516], [8.558, 4.069, 20.091], [8.412, 5.733, 24.134], [3.208, 10.973, 22.171], [0.675, 3.976, 22.366], [8.903, 0.86, 15.8], [1.774, 7.637, 18.613], [2.022, 5.748, 20.552], [2.178, 4.026, 18.671], [1.107, 2.232, 18.573], [4.958, 8.902, 16.854], [9.707, 10.975, 23.763], [3.19, 7.529, 20.088], [0.357, 9.223, 24.184], [0.351, 2.227, 24.185], [4.457, 3.976, 23.763], [4.792, 3.902, 18.442], [0.355, 5.723, 24.184], [7.192, 5.61, 20.45], [3.164, 9.226, 24.126], [3.516, 10.941, 20.038], [9.706, 3.976, 23.761], [6.077, 9.347, 18.4], [4.656, 2.23, 20.308], [6.032, 2.188, 18.681], [5.931, 10.974, 22.364], [8.454, 7.477, 22.175], [4.576, 3.524, 14.646], [7.303, 11.044, 18.628], [10.007, 8.181, 12.675], [4.139, 10.989, 15.734], [6.849, 7.429, 18.69], [4.781, 11.062, 18.452], [1.589, 8.304, 14.529], [6.942, 3.543, 15.302], [8.201, 4.711, 12.425], [0.987, 5.533, 16.957], [3.848, 4.803, 13.065], [3.088, 4.434, 16.366], [7.224, 2.312, 12.929], [4.427, 5.996, 19.658], [-0.216, 9.505, 17.086], [0.315, 1.603, 14.617], [9.07, 8.707, 14.987], [3.58, 6.408, 14.806], [6.237, 7.782, 15.058], [0.202, 7.368, 16.127]]}, "run_times": ["melt and quench of 2 cells with the learned potential PET-MAD, 64 runs (164 atoms): 3,180 to 7,196 s each on 4 vCPUs (AMD EPYC).", "r²SCAN relaxation in VASP, 128 runs (164 atoms): 1,221 to 12,076 s each on 16 vCPUs (AMD EPYC, Intel Xeon).", "HSE06 single point in VASP, 4 runs (164 atoms): 1,514 to 2,201 s each on 16 vCPUs (AMD EPYC)."]}